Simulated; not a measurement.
{"formula": "La(CN2)Cl", "space_group": "P2_1/m", "property": "Bader charges", "method": {"name": "r²SCAN, with Bader's analysis of the density", "program": "our DFT code", "known_error": "In our tests on over 100 crystals, our DFT code's and VASP's mean charges of an element differed by 0.01 e in the median, and by about 0.3 e at most, in perchlorates, where our DFT code's match a calculation with all the electrons."}, "notes": ["A Bader charge is not an oxidation state: in a salt it's usually smaller, and in an alloy it also counts how the atoms share the space.", "Our own script averages the atoms' charges, and gives any maximum of the density on a bond between two like atoms of a non-metal or metalloid to those atoms.", "The remaining notes are on the crystal's structure and ground state.", "The gap in r²SCAN is typically 20 to 30% too narrow, by our tests."], "values": {"mean_charges_e": {"La": 2.18, "C": 1.77, "N": -1.6, "Cl": -0.75}, "mean_basin_volumes_Å3": {"La": 19.1, "C": 5.7, "N": 15.1, "Cl": 25.3}}, "structure": {"cell": {"a": 5.338, "b": 4.035, "c": 7.589, "beta": 100.43}, "sites": [["La", "2e", 0.1781, 0.25, 0.236], ["C", "2e", 0.3466, 0.25, 0.8588], ["N", "2e", 0.1225, 0.25, 0.881], ["N", "2e", 0.5676, 0.25, 0.841], ["Cl", "2e", 0.7445, 0.25, 0.4567]], "relaxed_in": "r²SCAN", "starting_structure": "a measured one from the Crystallography Open Database"}, "ground_state": {"method": "r²SCAN", "program": "our DFT code", "energy_above_hull_meV_per_atom": 0, "magnetic_order": "none"}, "run_times": {"this_property": ["Our DFT code, r²SCAN single point with Bader charges (10 atoms, 240 k-points): 13 s on 4 vCPUs (AMD EPYC)."]}}